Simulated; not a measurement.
{"step": "Si2Cl6* → SiCl2SiCl3* + Cl*", "covered_by": "iPr-dad*, 1 in the cell, or 0.7 a nm²", "abbreviations": {"iPr-dad": "1,4-diisopropyl-1,4-diazabutadiene, C8H16N2"}, "face": "CoSi₂(111)", "about": "Part of a network of reactions for the thermal atomic layer deposition of CoSi2 on itself. The slab was cut from the crystal at rev-vdW-DF2's lattice (a = 5.349 Å), and is 10.7 Å thick, with its lowest 50% of atoms held and Si outermost. In rev-vdW-DF2 it had the lowest surface energy of 18 endings of 9 low-index faces that aren't polar, each in its smallest cell, at chemical potentials midway between those of the film's equilibria with its two neighbouring solids. In rev-vdW-DF2's tests of this slab with Cl, CO and an adatom, a finer k-mesh than the energies' moved an energy of adsorption by up to 0.02 eV (1.6%), a wider cell (where the site was the same) by 0.01 eV (1.2%), and more held layers by 0.09 eV (7.5%), where the percentages are of those energies' mean size.", "method": "Plane-wave PAW DFT in our DFT code. rev-vdW-DF2 made the structures and vibrations, from starts that learned potentials proposed, and r²SCAN+rVV10, optB88-vdW and RPBE are single points on those structures. optB88-vdW is close kin to rev-vdW-DF2, so their agreement shows little. RPBE has no dispersion, so it binds large fragments too weakly, to the slab and to each other. A star marks what is adsorbed. Energies are electronic, with no zero-point energy unless they say so. PET-MAD ran with D3 dispersion. The slab is Co48Si96, with its lowest 72 atoms held, in a cell of 1.49 nm² by 30 Å, with a dipole correction. Its k-mesh is 2×2 shifted for structures and 3×3 shifted for energies, which are extrapolated from a Gaussian smearing of 0.2 eV. Each energy had a search for lower electronic states. rev-vdW-DF2's also tested for a magnet, and the other methods have spin only where it found one. In a bond or a structure the slab's atoms are marked (s) and the layer's (l), and z is from the slab's highest atom under the layer alone. Atoms count as bonded within 1.22 times the sum of their covalent radii plus 0.1 Å, and hollows of different stacking aren't told apart. Wavenumbers are with the slab held still, so by the reduced mass the stretch of a bond to one of its atoms is too low, by up to about half where that atom is much the lighter. The layer is held still too, so the stretch of a heavy atom's bond to one of its light atoms can be several times too low. The layer's copies are spectators, and whatever the equation names is added to them. Every structure has that same count, which stay whole on the slab but are arranged anew, and its energy is taken against the layer alone, as its own search arranged it, which needn't be the lowest way. What is added can squeeze the spectators into the rest of a small cell, which can cost more than on a wide face at this coverage. Only a metal atom that is added, bare or in a complex, may bond to spectators, and not if one of its ligands is their like. Any other bond to one counts as another species, and so as another step. Whether such a layer would form, or last at a process's temperature, isn't tested here. Each reactant and product is at its lowest found, in a cell of its own with the whole layer. But Si2Cl6* was sought by landing the free molecule, so a lower form may lie behind a barrier. A path may pass through such a form, and the values still count from the given one.", "the_layer_alone_in_rev-vdW-DF2": {"copies_by_their_bonds": {"N to 1 Co and 1 Si (×2)": 1}}, "search": "The learned potential PET-MAD began 18 scans and 40 guesses with the bonds half made, tried tops in 96 further arrangements of the spectators, and refined the lowest. DFT tried 3 of its lowest paths, and a lower one may exist. Moves between sites, of the spectators too, are taken to be faster than the step.", "known_errors": ["Against 15 barriers of small molecules on Ru, Rh, Ir and NiAl, derived from measurements (three are those of functionals that match molecular beams, one of them RPBE), the mean absolute error was 0.41 eV (46% of the mean size) in rev-vdW-DF2, 0.50 (55%) in r²SCAN+rVV10, 0.35 (39%) in optB88-vdW and 0.16 (18%) in RPBE. On average rev-vdW-DF2 put the 7 from the gas 0.56 eV (77%) too low, the 5 splittings on the surface 0.29 eV (31%) too low and the 3 recombinations 0.28 eV (22%) too high. In rev-vdW-DF2, 29 differences between them of over 0.2 eV (0.87 on average) were 58% off, and 86% had the right sign. So rev-vdW-DF2 missed our pass mark (0.2 eV and 25%, with differences under 50% off and 85% right in sign). RPBE met it. Trends between faces are barely tested. No measured case had a halogen, a precursor or a large ligand, or was on Mo or a silicide.", "That check is of clean faces. Among spectators only two values were checked, water's binding among O on Ru and CO's barrier to burning among O on Rh (with 0.44 of a layer, against the measured 0.5), and the mean absolute error was 0.18 eV (20% of the mean size) in rev-vdW-DF2, 0.33 (37%) in r²SCAN+rVV10, 0.18 (21%) in optB88-vdW and 0.27 (30%) in RPBE. These are too few for a pass.", "A lower arrangement may exist. A fragment that is no step's reactant has seldom had such a start.", "Of 161 random states and tops on covered faces, a search twice as long from another seed found one lower by over 0.1 eV for 29 (18%), by 1.12 eV at most, and only a higher one for 25. It found one for 1 of the 2 that had none.", "In 14 random cases with no spin in the narrower cells, VASP's r²SCAN+rVV10 gave the saddles' heights over their two ends within 0.008 eV of this program's on average (1.0% of their mean size), and 0.04 eV at worst."], "outcome": "The top is a saddle that was converged on DFT's forces, with a negative curvature along its mode. DFT relaxations from its two sides gave the structures before and after it. Those could stop at 0.05 eV/Å, so either may be a shelf and no true minimum.", "top_above_the_reactants_eV": {"covered": {"rev-vdW-DF2": 0.88, "r²SCAN+rVV10": 1.02, "optB88-vdW": 0.89, "RPBE": 1.61, "range": "0.73 eV, 66% of their mean size (0.14 eV without RPBE)"}, "clean": {"rev-vdW-DF2": 0.85, "r²SCAN+rVV10": 0.83, "optB88-vdW": 0.93, "RPBE": 1.33}}, "top_above_the_free_molecule_eV": {"covered": {"rev-vdW-DF2": 0.19, "r²SCAN+rVV10": 0.33, "optB88-vdW": -0.02, "RPBE": 1.9, "range": "1.92 eV, 315% of their mean size (0.35 eV without RPBE)", "signs": "too near zero to tell"}, "clean": {"rev-vdW-DF2": 0.36, "r²SCAN+rVV10": 0.32, "optB88-vdW": 0.28, "RPBE": 1.71}}, "rise_of_the_top_from_the_clean_face_eV": {"rev-vdW-DF2": -0.17, "r²SCAN+rVV10": 0.0, "optB88-vdW": -0.31, "RPBE": 0.2, "range": "0.51 eV, 300% of their mean size (0.31 eV without RPBE)", "signs": "differ, but only by RPBE's"}, "rates": {"about": "By transition-state theory, at kT/h over the highest in free energy of the top and the two sides, with no tunnelling, diffusion or count of equivalent paths. Where two fragments meet, a constant is per site, and is to be multiplied by both coverages. The adsorbate's atoms vibrate harmonically on a rigid slab, with imaginary modes and those under 50 cm⁻¹ raised to that, which understates the entropy of what is loosely bound. They leave out the layer's own vibrations and the entropy of its arrangements. The products apart have no energy here, so no rise to them is counted.", "°C": [200, 300, 400], "forward": {"rev-vdW-DF2_zero_point_change_to_the_top_eV": -0.02, "rev-vdW-DF2_prefactor_over_the_top_at_300_°C_per_s": "7.1e+11", "log10_rate_constant_per_s": {"rev-vdW-DF2": [2.7, 4.3, 5.4], "r²SCAN+rVV10": [1.2, 3.1, 4.4], "optB88-vdW": [2.6, 4.2, 5.4], "RPBE": [-5.0, -2.0, 0.0], "range": [7.7, 6.3, 5.4], "range_without_RPBE": [1.5, 1.2, 1.0]}}, "from_the_gas": {"about": "Of an ideal gas that is trapped at every collision, and then either leaves or takes this step, on 15 sites a nm². It assumes a free way to where the path begins, which may be a ready hole in the layer, so the real chance may be orders of magnitude lower.", "collisions_per_site_and_s_at_10_Pa": [4900.0, 4500.0, 4100.0], "log10_chance_per_collision_if_the_way_in_is_free": {"rev-vdW-DF2": [-7.4, -6.8, -6.4], "r²SCAN+rVV10": [-8.9, -8.1, -7.5], "optB88-vdW": [-5.1, -5.0, -4.9], "RPBE": [-25.7, -21.9, -19.3], "range": [20.6, 16.9, 14.4], "range_without_RPBE": [3.8, 3.1, 2.6]}}}, "in_rev-vdW-DF2": {"apart": {"Si2Cl6*": "it lies clear of the slab", "Cl*": "Cl to 1 Si"}, "along_the_path": {"before": {"eV_against_the_top_on_the_structures_mesh": -0.85, "parting_Si5–Cl8_Å": 2.05, "bonded": "it lies clear of the slab"}, "top": {"eV_against_the_top_on_the_structures_mesh": 0.0, "parting_Si5–Cl8_Å": 2.16, "bonded": "Si to 1 Si"}, "after": {"eV_against_the_top_on_the_structures_mesh": -1.45, "parting_Si5–Cl8_Å": 4.4, "bonded": "Si to 1 Si; Cl to 1 Si"}}, "at_the_top": {"bonds_to_the_slab_Å": {"Si5–Si(s)": [2.91]}, "own_bonds_Å": {"Cl1–Si2": 2.06, "Si2–Cl3": 2.06, "Si2–Cl4": 2.07, "Si2–Si5": 2.36, "Si5–Cl6": 2.13, "Si5–Cl7": 2.14, "Si5–Cl8": 2.16}, "bader_charge_e": -0.45, "bader_charges_e": {"Cl1": -0.73, "Si2": 2.02, "Cl3": -0.72, "Cl4": -0.74, "Si5": 1.87, "Cl6": -0.71, "Cl7": -0.72, "Cl8": -0.72}, "work_function_eV": {"the_layer_alone": 4.18, "with_it": 4.95}, "wavenumbers_cm-1": "88i 17 27 32 39 48 68 94 95 105 126 129 147 175 184 225 235 291 359 420 462 532 542 553", "to_the_nearest_spectators_Å": ["Cl8–H(l) 2.78"], "structure_Å": "Cl1 0.00 0.00 3.42; Si2 1.36 1.50 3.81; Cl3 1.62 1.61 5.85; Cl4 3.17 0.89 3.01; Si5 0.63 3.56 2.93; Cl6 0.03 4.72 4.61; Cl7 2.40 4.73 2.68; Cl8 -1.43 3.09 2.48; Si(s) 1.13 2.98 0.13; H(l) -4.17 3.56 2.64"}}, "notes": ["Some of the clean face's values are from a cell of another width.", "In RPBE the reactant lies above the free molecule at this structure, so barriers and rates from that state mean little there."], "run_times": ["a search for a fragment's layers with the learned potential PET-MAD (274 atoms): 5,647 s on 16 vCPUs (AMD EPYC).", "anneals by molecular dynamics, and relaxations with a learned potential, and not DFT (170 atoms): 119 s on one shared H100.", "relaxations with a learned potential, and not DFT (170 atoms): 2 s on one shared H100.", "rev-vdW-DF2 relaxation of a slab in our DFT code, 5 runs (170 atoms): 358 to 687 s each on 16 vCPUs (AMD EPYC).", "rev-vdW-DF2 single point on a slab in our DFT code, with a search for lower electronic states, 4 runs (170 to 178 atoms): 105 to 1,217 s each on 16 vCPUs (AMD EPYC, Intel Xeon).", "a search for a fragment's poses with the learned potential PET-MAD (152 atoms): 1,192 s on 16 vCPUs (Intel Xeon).", "a search for a step's saddles with the learned potential PET-MAD, 2 runs (152 to 178 atoms): 2,127 to 4,358 s each on 16 vCPUs (Intel Xeon).", "a search for a fragment's poses among spectators with the learned potential PET-MAD (178 atoms): 585 s on 16 vCPUs (AMD EPYC).", "rev-vdW-DF2 search for a saddle and its ends in our DFT code, with the learned potential PET-MAD choosing the steps (178 atoms): 4,971 s on 16 vCPUs (Intel Xeon).", "r²SCAN+rVV10 single point on a slab in our DFT code, with a search for lower electronic states, 2 runs (170 to 178 atoms): 313 to 768 s each on 16 vCPUs (AMD EPYC, Intel Xeon).", "optB88-vdW single point on a slab in our DFT code, with a search for lower electronic states, 2 runs (170 to 178 atoms): 122 to 367 s each on 16 vCPUs (Intel Xeon).", "RPBE single point on a slab in our DFT code, with a search for lower electronic states, 2 runs (170 to 178 atoms): 94 to 131 s each on 16 vCPUs (AMD EPYC, Intel Xeon).", "rev-vdW-DF2 force constants of an adsorbate by finite differences in our DFT code, 2 runs (178 atoms): 1,239 to 1,775 s each on 16 vCPUs (AMD EPYC, Intel Xeon)."]}